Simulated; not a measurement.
{"formula": "Hg2Cl5", "space_group": "C2/c", "property": "Bader charges", "method": {"name": "r²SCAN+rVV10, with Bader's analysis of the density", "program": "our DFT code", "known_error": "In our tests on over 100 crystals, our DFT code's and VASP's mean charges of an element differed by 0.01 e in the median, and by about 0.3 e at most, in perchlorates, where our DFT code's match a calculation with all the electrons."}, "notes": ["Sites are numbered by element in the order of the structure's list, and are given only where an element's atoms differ by 0.05 e or more.", "A Bader charge is not an oxidation state: in a salt it's usually smaller, and in an alloy it also counts how the atoms share the space.", "Our own script averages the atoms' charges, and gives any maximum of the density on a bond between two like atoms of a non-metal or metalloid to those atoms.", "Electrons between the atoms, as in an electride, count as an atom's unless the density has a maximum there.", "The values leave out spin–orbit coupling."], "caution": "The crystal's structure or ground state is in some doubt; see the notes after the results.", "structure": {"cell": {"a": 16.458, "b": 11.227, "c": 4.284, "beta": 86.26}, "sites": [["Hg", "8f", 0.142, 0.2396, 0.3408], ["Cl", "4e", 0, 0.4723, 0.25], ["Cl", "8f", 0.0858, 0.1226, 0.9679], ["Cl", "8f", 0.1953, 0.3791, 0.6771]], "relaxed_in": "r²SCAN+rVV10", "starting_structure": "a calculated one from the Alexandria database"}, "values": {"mean_charges_e": {"Hg": 0.87, "Cl": -0.35}, "charges_of_unlike_sites_e": {"Cl1": -0.01, "Cl2": -0.42, "Cl3": -0.45}, "mean_basin_volumes_Å3": {"Hg": 24.6, "Cl": 29.5}}, "ground_state": {"method": "r²SCAN+rVV10", "program": "our DFT code", "energy_above_hull_meV_per_atom": 69, "magnetic_order": "none"}, "notes_on_the_results": {"notes": ["The remaining notes are on the crystal's structure and ground state.", "The ground state's bands, in r²SCAN+rVV10, touch or overlap only slightly, and that functional can close a real gap.", "Spin–orbit coupling takes the ground state's density of states at the Fermi level from 0.11 to 0.08 per eV per atom."]}, "run_times": {"this_property": ["Our DFT code, r²SCAN+rVV10 single point with Bader charges (14 atoms, 240 k-points): 39 s on 16 vCPUs (Intel Xeon)."]}}